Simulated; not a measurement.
{"formula": "ScAl3N4", "space_group": "Cm", "property": "core-level shift in X-ray photoemission", "of": {"line": "Al 2p", "reference": "aluminium, in space group 225"}, "method": {"name": "r²SCAN without spin–orbit coupling, with a core electron taken out of one atom in a supercell of 64 atoms, and the valence electrons relaxed (ΔSCF). Our own script subtracts the reference crystal's result", "program": "VASP 6.6.1, with our DFT code and pydefect 0.10.1 for a charged supercell's images", "known_error": "In our tests on 31 lines of mostly covalent crystals with a gap and no oxygen or halogen, it missed the measured shifts by 0.3 eV on average, usually too high, and by about 0.9 in diamond, AlN and ZnS, while in ionic oxides most shifts were about 1 eV too high."}, "notes": ["The hole leaves the supercell charged. The screening part includes a correction of +0.47 eV for its periodic images, with the electrons' permittivity of 4.7 to 4.9 that our DFT code gives in r²SCAN.", "Counted from the valence band's top, as the known error's measurements of such crystals are too, a shift tells as much of that top as of the atom's charge. Counted from the Fermi level, as most spectra are, the line would lie higher by up to that top's real distance from the conduction band. The top is r²SCAN's, whose error differs between kinds of state, so a small shift between two crystals with unlike tops may be the functional's.", "The sites of Al are numbered as the structure lists them, and a value without a site is the mean over its atoms.", "A positive shift is a higher binding energy than the reference's. The initial-state part is from the level's depth in the ground state, and the screening part is positive where the hole is screened less well than in the reference. Satellites, vibrations and surfaces are left out.", "The level's depth is from the crystal's own cell, and the screening part from two runs of the supercell with the same settings, with the hole and without. There the hole's atom is a species of its own, and the others may have softer PAW files.", "The reference was calculated at its measured structure.", "The remaining notes are on the crystal's structure and ground state.", "The gap in r²SCAN is typically 20 to 30% too narrow, by our tests."], "structure": {"cell": {"a": 11.564, "b": 3.205, "c": 5.596, "beta": 118.94}, "sites": [["Sc", "2a", 0, 0, 0], ["Al", "2a", 0.2402, 0, 0.8994], ["Al", "2a", 0.4946, 0, 0.4882], ["Al", "2a", 0.7479, 0, 0.4151], ["N", "2a", 0.052, 0, 0.6956], ["N", "2a", 0.3007, 0, 0.2941], ["N", "2a", 0.5628, 0, 0.2479], ["N", "2a", 0.7946, 0, 0.7943]], "relaxed_in": "r²SCAN", "starting_structure": "an ordered model of a disordered alloy, made by putting other elements into a structure from the Materials Project or the Crystallography Open Database and relaxing it with the learned potential PET-OMat"}, "values": {"binding_energy_from_the_valence_band_top_eV": 71.44, "binding_energy_shift_eV": -1.26, "initial_state_part_eV": -2.97, "screening_part_eV": 1.71, "binding_energy_from_the_valence_band_top_by_site_eV": {"Al1": 71.52, "Al2": 71.31, "Al3": 71.5}, "binding_energy_shift_by_site_eV": {"Al1": -1.18, "Al2": -1.39, "Al3": -1.2}, "initial_state_part_by_site_eV": {"Al1": -2.89, "Al2": -3.1, "Al3": -2.92}, "screening_part_by_site_eV": {"Al1": 1.71, "Al2": 1.7, "Al3": 1.72}, "counted_from": "the valence band's top", "reference_counted_from": "the Fermi level"}, "ground_state": {"method": "r²SCAN", "program": "our DFT code", "energy_above_hull_meV_per_atom": 157, "magnetic_order": "none"}, "run_times": {"this_property": ["Our DFT code, r²SCAN DFPT permittivity and Born charges with their ground state (8 atoms, 96 k-points, further k-points of its own for the field's response): 9 s on 16 vCPUs (AMD EPYC).", "pydefect, image-charge correction: 2 s on 4 vCPUs (Intel Xeon).", "Its runs, timed or not, include those on its reference."]}}